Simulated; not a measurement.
{"formula": "Pb0.875Fe0.125S", "space_group": "Fm-3m", "property": "random alloy", "of": {"alloy": "Pb1-xFexS", "x": 0.125}, "method": {"name": "r²SCAN+rVV10 on a special quasirandom cell of 64 atoms, at 0 K and without the entropy of mixing; the gap is HSE06's without spin–orbit coupling, from that cell's highest filled level to its lowest empty one", "program": "The DFT code, and icet 4.0 for the arrangement", "known_error": "In our tests on 44 magnetic insulators of 3d metals, HSE06 missed the measured gap, mostly an edge of absorption, by 0.7 eV on average, and was usually too wide."}, "notes": ["The gap is that of one small arrangement, whose outermost levels may lie on a few atoms, so it can differ in a larger cell.", "The cell's spins were started in the antiferromagnetic order that was found for FeS. No other start was tried, so a lower state may exist, and a real alloy's spins may be disordered. The mixing energy is taken from each end member's own lowest state, which for PbS has no moments.", "Without a U, r²SCAN's gap in a compound with moments on an open d shell can be several times too narrow, or missing.", "HSE06 can hold up the moments of an open d shell, and open a false gap in a compound that is really a metal, or make a real gap far too wide.", "r²SCAN+rVV10 can choose the wrong magnetic order for an end member, or give one to a crystal that really has none.", "Spin–orbit coupling is left out, which may narrow the gap.", "The cell holds only 4 Fe atoms, so it is a rough stand-in for a random alloy.", "The distances are means over each shared site's 6 nearest atoms."], "caution": "Some of these results are doubtful; see the notes after them.", "structure": {"cell": {"a": 5.884}, "sites": [[{"Pb": 0.875, "Fe": 0.125}, "4a", 0, 0, 0], ["S", "4b", 0.5, 0.5, 0.5]], "relaxed_in": "r²SCAN+rVV10", "starting_structure": "one between the relaxed PbS and FeS, both begun in the structure of PbS, which is a measured one from the Crystallography Open Database"}, "values": {"band_gap_eV": 0.93, "mixing_energy_meV_per_atom": 41.5, "interaction_parameter_eV_per_shared_site": 0.758, "formation_energy_eV_per_atom": -0.595, "net_spin_moment_μB_per_atom": 0.0, "mean_sizes_of_spin_moments_in_atomic_spheres_μB": {"Fe": 3.35}, "density_g_per_cm3": 7.19, "volume_Å3_per_atom": 25.46, "volume_above_vegards_law_percent": 3.6, "mean_nearest_neighbour_distances_Å": {"Pb–S": 2.98, "Fe–S": 2.79}}, "ground_state": {"method": "r²SCAN+rVV10", "program": "dft", "energy_above_hull_meV_per_atom": 59}, "notes_on_the_results": {"notes": ["Those differ slightly, which adds to the error of any difference between the runs, and can by itself fail a check.", "By a learned potential, FeS would distort in this structure and gain 211 meV per atom. Its energy and volume leave that out, while the alloy's cell was free to distort, so the mixing energy may be too low, and the departure from Vegard's law may be the distortion's.", "Among measured and predicted phases the hull is of PbS (Fm-3m) and FeS (P4/nmm), and lies 18 meV per atom below the end members in this structure, from which the mixing energy is taken.", "The structure is the supercell's average, in PbS's symmetry, and the atoms lie up to 0.70 Å from its sites. A learned potential took the relaxation's first steps, and DFT finished it.", "The formation energy is relative to fcc Pb, ferromagnetic bcc Fe and orthorhombic S₈."]}, "run_times": {"this_property": ["r²SCAN+rVV10 single point, 2 runs (2 atoms, 6×6×6 k-mesh): 3 s and 5 s (spin-polarised) on 4 vCPUs (Intel Xeon 6975P-C).", "r²SCAN+rVV10 relaxation, 2 runs (2 atoms): 5 s (7×7×7 k-mesh, 5 steps) and 5 s (9×9×9 k-mesh, 4 steps) on 4 vCPUs (Intel Xeon 6975P-C).", "r²SCAN+rVV10 single point with band energies, 2 runs (2 atoms, 432 k-points): 3 s (bands at 12 k-points) and 9 s (bands at 97 k-points) on 4 vCPUs.", "r²SCAN+rVV10+SOC single point with band energies, 2 runs (2 atoms, 6×6×6 k-mesh): 3 s (bands at 7 k-points) and 6 s (with a search for the band edges over many further k-points) on 4 vCPUs.", "The learned potential PET-OMat, first guess at the structure, which DFT may not use (2 atoms): 7 s on 4 vCPUs (AMD EPYC).", "r²SCAN+rVV10 single point, 3 runs: from 6 s (2 atoms, 7×7×7 k-mesh, spin-polarised) to 19 s (4 atoms, 192 k-points, spin-polarised) on 4 vCPUs (Intel Xeon), summing to 33 s.", "r²SCAN+rVV10 single point (64 atoms, 72 k-points, spin-polarised): 18 min on 16 vCPUs (Intel Xeon).", "r²SCAN+rVV10 relaxation, 3 runs (2 atoms, spin-polarised): from 12 s (10×10×10 k-mesh, 2 steps) to 80 s (15×15×15 k-mesh, 8 steps) on 4 vCPUs (Intel Xeon), summing to 2.2 min.", "r²SCAN+rVV10 relaxation, 5 runs (spin-polarised): from 16 s (2 atoms, 19×19×19 k-mesh, 4 steps) to 78 s (4 atoms, 576 k-points, 8 steps) on 16 vCPUs (Intel Xeon), summing to 3.9 min.", "r²SCAN+rVV10 single point, 12 runs (spin-polarised): from 5 s (2 atoms, 12×12×12 k-mesh, light settings) to 60 s (4 atoms, 864 k-points, light settings) on 4 vCPUs (Intel Xeon), summing to 4.2 min.", "r²SCAN+rVV10 relaxation, 4 runs (spin-polarised): from 37 s (4 atoms, 3,610 k-points, 7 steps) to 17 min (64 atoms, 36 k-points, 6 steps) on 16 vCPUs, summing to 19 min.", "r²SCAN+rVV10 single point with band energies (4 atoms, 4,000 k-points, bands at 396 k-points, spin-polarised): 19 s on 16 vCPUs (Intel Xeon).", "The learned potential PET-OMat, relaxations of the shaken end members, with the choice of their supercell (64 atoms): 97 s on 4 vCPUs (AMD EPYC).", "icet and the learned potential PET-OMat, search for a special quasirandom structure, and its relaxation to start DFT from (64 atoms): 47 s on 4 vCPUs (AMD EPYC).", "r²SCAN+rVV10 single point with band energies, 2 runs (64 atoms, 72 k-points, spin-polarised): 19 min (bands at 77 k-points) and 22 min (bands at 22 k-points) on 16 vCPUs (Intel Xeon).", "HSE06 single point with band energies, 2 runs (64 atoms, 4 k-points, bands at 1 k-point, spin-polarised): 4.4 to 8.1 min each on 32 vCPUs (Intel Xeon).", "PBEsol+U single point, 2 runs (64 atoms, 2 k-points, spin-polarised): 28 to 44 s each on 16 vCPUs (Intel Xeon).", "PBEsol+U search for the lowest filling of the orbitals (64 atoms, 2 k-points, spin-polarised, light settings): 2.0 min on 16 vCPUs (Intel Xeon).", "Together these used 30 vCPU-hours.", "Of these, the runs added for a random alloy's supercell (methods run: r²SCAN+rVV10, a learned potential, HSE06, PBEsol+U) used 30 vCPU-hours.", "A calculation may also rest on runs that weren't added for it.", "Its runs, timed or not, include those on its pure end members."]}}